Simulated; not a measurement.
{"formula": "Ba2PaOsO8", "space_group": "P-1", "property": "relaxed structure and formation energy", "method": {"name": "r²SCAN", "program": "dft", "known_error": "On compounds of Pa to Cm in our tests, with or without rVV10, it missed over 50 measured formation enthalpies by 0.07 to 0.08 eV per atom and 147 volumes by 2.2% on average. Its competing phases and elements may have used any of our builds. Put on one zero, their energies agreed within 0.13 meV per atom in nine of ten, but about one magnetic run in fifty ended in another state."}, "notes": ["The values with spin–orbit coupling rest on a further run, with no atom moved and the spins started along c. All the others leave it out. With Pa to Cm we haven't tested the coupling's effect on the formation energy against measurement, and it can differ much between functionals and between programs.", "The hull is built from a list of measured and predicted phases of these elements, in the same method. Most of those were relaxed by a learned potential and then loosely by DFT, which in a few left the potential's cell as it was.", "In our tests the cohesive energies of 22 transition metals missed by 0.4 eV per atom on average, and a compound carries its elements' errors in proportion.", "In our tests the cohesive energies of Th to Cm missed by up to 1 eV per atom.", "A label such as O1 counts that element's sites, in the structure's order.", "The formation energy is relative to bcc Ba, tetragonal Pa, hcp Os and O₂ molecules.", "Our list of phases has no other structure of this formula, so none was compared.", "Few compounds of Pa have been made, so a missing competing phase is likelier than usual.", "Protactinium has no stable isotope, so this crystal is radioactive.", "Its gap is called direct or indirect in the zone of the magnetic cell, which is twice as large as the crystal's primitive cell and folds its bands.", "The magnetic orders were compared without spin–orbit coupling, which is strong on Os, and can change which is lowest.", "r²SCAN can choose the wrong magnetic order, or give one to a crystal that really has none."], "caution": "Some of these results are doubtful; see the notes after them.", "structure": {"cell": {"a": 5.85, "b": 6.482, "c": 6.634, "alpha": 75.14, "beta": 76.24, "gamma": 68.86}, "sites": [["Ba", "2i", 0.3917, 0.343, 0.3142], ["Pa", "1a", 0, 0, 0], ["Os", "1b", 0, 0, 0.5], ["O", "2i", 0.189, 0.0759, 0.2277], ["O", "2i", 0.2088, 0.0607, 0.6523], ["O", "2i", 0.1968, 0.7098, 0.5209], ["O", "2i", 0.242, 0.6945, 0.0199]], "relaxed_in": "r²SCAN", "before_relaxation": {"source": "a calculated one from the Alexandria database", "space_group": "P-1", "cell": {"a": 6.056, "b": 6.482, "c": 6.654, "alpha": 75.43, "beta": 76.62, "gamma": 68.68}, "sites": [["Ba", "2i", 0.3962, 0.34, 0.3117], ["Pa", "1a", 0, 0, 0], ["Os", "1b", 0, 0, 0.5], ["O", "2i", 0.1744, 0.0898, 0.225], ["O", "2i", 0.1991, 0.0706, 0.6542], ["O", "2i", 0.2088, 0.7114, 0.5134], ["O", "2i", 0.2486, 0.6968, 0.0198]]}}, "values": {"formation_energy_eV_per_atom": -2.617, "energy_above_hull_meV_per_atom": 79, "cohesive_energy_eV_per_atom": 6.06, "band_gap_eV": 0.49, "gap_is_direct": false, "least_direct_gap_eV": 0.54, "density_g_per_cm3": 6.11, "volume_Å3_per_atom": 18.65, "magnetic_order": "antiferromagnetic", "kind_of_order_is_decided_in_this_method": true, "net_moment_μB_per_formula_unit": 0.0, "formation_energy_with_spin_orbit_eV_per_atom": -2.626, "band_gap_with_spin_orbit_eV": 0.45, "dimensions_of_bonding": 3, "is_polar": false, "nearest_neighbours_Å": {"Os–O": 1.81, "Pa–O": 1.97, "Ba–O": 2.62}, "neighbours": {"Ba": "7 O at 2.62 to 2.81 Å [1 more O at 3.47 Å]", "Pa": "6 O (2 at 1.97, 2 at 2.31 and 2 at 2.35 Å, the nearest two 180° apart) [PaO₆ octahedron, uneven bonds, angles 70 to 110°]", "Os": "6 O (2 at 1.81, 2 at 1.93 and 2 at 1.95 Å) [OsO₆ octahedron, angles 87 to 93°]", "O1": "1 Os at 1.93 Å, 1 Pa at 2.31 Å and 1 Ba at 2.65 Å", "O2": "1 Os at 1.95 Å, 1 Pa at 2.35 Å and 2 Ba at 2.77 and 2.81 Å", "O3": "1 Os at 1.81 Å and 2 Ba at 2.75 and 2.79 Å", "O4": "1 Pa at 1.97 Å and 2 Ba at 2.62 and 2.68 Å"}, "shortest_distances_of_other_pairs_Å": {"Pa–Os": 3.32, "Ba–Os": 3.56, "Ba–Pa": 3.89}, "lowest_mixture_of_other_formulas": [{"formula": "Ba2OsO6", "space_group": "P-3m1", "share_of_atoms": 0.5, "formation_energy_eV_per_atom": -2.123, "structure_is_from": "our own calculations"}, {"formula": "BaPa2O6", "space_group": "P-3m1", "share_of_atoms": 0.375, "formation_energy_eV_per_atom": -3.792, "structure_is_by_analogy": true}, {"formula": "BaOs2O6", "space_group": "P-1", "share_of_atoms": 0.125, "formation_energy_eV_per_atom": -1.703, "structure_is_by_analogy": true}], "energy_above_that_mixture_meV_per_atom": 79}, "notes_on_the_results": {"notes": ["DFT reaches this structure both by itself and after a learned potential has taken the relaxation's first steps. No distortion of lower symmetry was looked for, except any that an order of spins or orbitals brings, so the crystal may be unstable against one.", "Through its 7 O, Ba shares edges with 3 Ba, 1 Pa and 2 Os, and corners with 3 Pa and 1 Os. Through its 6 O, Pa shares edges with 2 Ba and 2 Os, and corners with 6 Ba. Through its 6 O, Os shares edges with 4 Ba and 2 Pa, and corners with 2 Ba.", "Spin–orbit coupling changes the gap by at most a third, and on average narrows the direct gaps by under a third of the least one, so the bands are taken not to be inverted by it.", "Without a U, the gap in r²SCAN of a compound with moments on an open d shell can be several times too narrow."]}, "run_times": {"relaxation_and_ground_state": ["The learned potential PET-MAD, first guess at the structure, which DFT may not use (12 atoms): 16 s on 4 vCPUs (AMD EPYC).", "r²SCAN single point, 3 runs (12 atoms): from 15 s (100 k-points, light settings) to 29 s (48 k-points, spin-polarised) on 4 vCPUs (Intel Xeon), summing to 72 s.", "r²SCAN single point, 16 runs (spin-polarised): from 6 s (12 atoms, 96 k-points, light settings) to 42 s (24 atoms, 48 k-points, light settings) on 16 vCPUs, summing to 5.2 min.", "r²SCAN relaxation, 3 runs (spin-polarised): from 16 s (12 atoms, 48 k-points, 6 steps) to 54 s (12 atoms, 210 k-points, 7 steps) on 16 vCPUs, summing to 91 s.", "r²SCAN single point with band energies, 4 runs (24 atoms, spin-polarised): from 22 s (32 k-points, bands at 14 k-points) to 46 s (96 k-points, bands at 190 k-points) on 16 vCPUs, summing to 2.1 min.", "r²SCAN+SOC single point with band energies, 2 runs (24 atoms, 32 k-points): 28 s (bands at 14 k-points) and 89 s (with a search for the band edges over many further k-points) on 16 vCPUs.", "Together these used 3.0 vCPU-hours."]}}